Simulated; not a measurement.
{"formula": "Cs2LiCu2Br6", "space_group": "C2/m", "property": "electric field gradients and quadrupole couplings", "method": {"name": "r²SCAN+U+rVV10 (U = 3 eV on Cu)", "program": "dft", "known_error": "In our tests on 74 crystals, none a known magnet or with a U, 83 quadrupole couplings lay typically 10% from the measured ones, but small ones can be far off, and in four salts with nearly degenerate d orbitals Fe's Mössbauer splittings were mostly 1.6 to 3 times too large."}, "notes": ["The gradients are for atoms at rest. Vzz is the tensor's principal value of largest size. A coupling is the size of eQVzz/h, for the isotope's tabulated quadrupole moment Q (Stone, IAEA, INDC(NDS)-0833, 2021). A site's number counts its element's sites in the structure's order.", "The gradients are those of the magnetic state, whose order, uneven filling of the orbitals or slight distortion can give a site a gradient or an asymmetry that the structure's symmetry forbids. Where it makes a site's atoms differ, the largest is given. An NQR line leaves out the hyperfine field of that order, which would split it.", "The remaining notes are on the crystal's structure and ground state.", "r²SCAN+U+rVV10 can choose the wrong magnetic order, or give one to a crystal that really has none."], "caution": "The crystal's structure or ground state is in some doubt; see the notes after the results.", "structure": {"cell": {"a": 13.073, "b": 7.845, "c": 8.724, "beta": 132.55}, "sites": [["Cs", "4i", 0.2393, 0, 0.7592], ["Li", "2a", 0, 0, 0], ["Cu", "4i", 0.5147, 0, 0.3639], ["Br", "4i", 0.2894, 0, 0.2627], ["Br", "8j", 0.0231, 0.2304, 0.2466]], "relaxed_in": "r²SCAN+U+rVV10 (U = 3 eV on Cu)", "starting_structure": "a calculated one from the Alexandria database"}, "values": {"sites": {"Cs": {"Vzz_1e21_V_per_m2": 1.75, "asymmetry": 0.77, "isotope": "133Cs", "quadrupole_coupling_size_MHz": 0.145, "highest_NQR_line_MHz": 0.029}, "Li": {"Vzz_1e21_V_per_m2": 0.063, "asymmetry": 0.33, "isotope": "7Li", "quadrupole_coupling_size_MHz": 0.061, "highest_NQR_line_MHz": 0.031}, "Cu": {"Vzz_1e21_V_per_m2": 9.19, "asymmetry": 0.4, "Vzz_axis": "at 90° to its shortest bond (to Br)", "isotope": "63Cu", "quadrupole_coupling_size_MHz": 48.9, "highest_NQR_line_MHz": 25.1}, "Br1": {"Vzz_1e21_V_per_m2": -25.8, "asymmetry": 0.13, "isotope": "79Br", "quadrupole_coupling_size_MHz": 193, "highest_NQR_line_MHz": 96.5}, "Br2": {"Vzz_1e21_V_per_m2": 21.4, "asymmetry": 0.2, "isotope": "79Br", "quadrupole_coupling_size_MHz": 160, "highest_NQR_line_MHz": 80.6}}}, "ground_state": {"method": "r²SCAN+U+rVV10", "program": "dft", "energy_above_hull_meV_per_atom": 23, "magnetic_order": "antiferromagnetic", "kind_of_order_is_decided_in_this_method": false}, "notes_on_the_results": {"notes": ["By Löwdin's projections, Cu's d orbitals hold 9.71 electrons, and dxy + dx²−y² − (dxz + dyz)/2 − dz² is +0.19, with z along the axis of Vzz. These counts move charge from anions to cations, so they compare only between sites with like neighbours, and to about 0.03 electron. A positive imbalance makes Vzz more positive, but uneven p orbitals, which aren't counted, often outweigh it.", "The remaining notes are on the crystal's structure and ground state.", "The crystal's relaxation moved far from the starting structure.", "The electrons with a U may settle in several states, and this is the lowest that a search found in this cell.", "Where a spin is spread over several atoms, as here, the gap in r²SCAN+U+rVV10 was mostly from a tenth to nearly all of HSE06's in our tests."]}, "run_times": {"this_property": ["r²SCAN+U+rVV10 single point with electric field gradients (44 atoms, 96 k-points, spin-polarised): 3.8 min on 32 vCPUs (Intel Xeon).", "r²SCAN+U+rVV10 single point (44 atoms, 96 k-points, spin-polarised): 7.9 min on 32 vCPUs (Intel Xeon).", "Together these used 6.2 vCPU-hours."]}}